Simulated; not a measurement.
{"formula": "Cs2TlMo3F12", "space_group": "C2/m", "property": "electric field gradients and quadrupole couplings", "method": {"name": "r²SCAN+U (U = 2.7 eV on Mo)", "program": "dft", "known_error": "In our tests on 74 crystals, none a known magnet or with a U, 83 quadrupole couplings lay typically 10% from the measured ones, but small ones can be far off, and in four salts with nearly degenerate d orbitals Fe's Mössbauer splittings were mostly 1.6 to 3 times too large."}, "notes": ["The gradients are for atoms at rest. Vzz is the tensor's principal value of largest size. A coupling is the size of eQVzz/h, for the isotope's tabulated quadrupole moment Q (Stone, IAEA, INDC(NDS)-0833, 2021). A site's number counts its element's sites in the structure's order.", "Spin–orbit coupling is left out, which can move the gradients at and beside Tl. In our tests it moved some heavy elements' by next to nothing, and Bi's in Bi₂Se₃ by over half.", "We haven't compared a gradient at Tl with measurement, so the known error doesn't cover it.", "The gradients are those of the magnetic state, whose order, uneven filling of the orbitals or slight distortion can give a site a gradient or an asymmetry that the structure's symmetry forbids. Where it makes a site's atoms differ, the largest is given. An NQR line leaves out the hyperfine field of that order, which would split it.", "The remaining notes are on the crystal's structure and ground state.", "The gap in r²SCAN+U may be too narrow, but a U on Mo or W can also open a gap in a crystal that is really a metal.", "r²SCAN+U can choose the wrong magnetic order, or give one to a crystal that really has none."], "caution": "Some of these results are doubtful; see the notes after them.", "values": {"sites": {"Cs": {"Vzz_1e21_V_per_m2": 3.21, "asymmetry": 0.52, "Vzz_axis": "along b", "isotope": "133Cs", "quadrupole_coupling_size_MHz": 0.266, "highest_NQR_line_MHz": 0.055}, "Tl": {"Vzz_1e21_V_per_m2": 6.44, "asymmetry": 0.94}, "Mo1": {"Vzz_1e21_V_per_m2": -10.1, "asymmetry": 0.28, "isotope": "95Mo", "quadrupole_coupling_size_MHz": 5.38, "highest_NQR_line_MHz": 1.59}, "Mo2": {"Vzz_1e21_V_per_m2": -11.0, "asymmetry": 0.19, "isotope": "95Mo", "quadrupole_coupling_size_MHz": 5.87, "highest_NQR_line_MHz": 1.75}, "F1": {"Vzz_1e21_V_per_m2": 7.44, "asymmetry": 0.14}, "F2": {"Vzz_1e21_V_per_m2": 9.65, "asymmetry": 0.37}, "F3": {"Vzz_1e21_V_per_m2": 10.3, "asymmetry": 0.4}, "F4": {"Vzz_1e21_V_per_m2": 7.2, "asymmetry": 0.08}}}, "structure": {"cell": {"a": 13.623, "b": 7.776, "c": 8.196, "beta": 126.83}, "sites": [["Cs", "4i", 0.3996, 0, 0.6659], ["Tl", "2a", 0, 0, 0], ["Mo", "2c", 0, 0, 0.5], ["Mo", "4e", 0.25, 0.25, 0], ["F", "4i", 0.1152, 0, 0.419], ["F", "4i", 0.2583, 0, 0.1003], ["F", "8j", 0.0997, 0.2007, 0.7019], ["F", "8j", 0.1283, 0.3029, 0.0583]], "relaxed_in": "r²SCAN+U (U = 2.7 eV on Mo)", "starting_structure": "a calculated one from the Alexandria database"}, "ground_state": {"method": "r²SCAN+U", "program": "dft", "energy_above_hull_meV_per_atom": 6, "magnetic_order": "ferrimagnetic"}, "notes_on_the_results": {"notes": ["Where the asymmetry is near 1, Vzz's sign and axis say little.", "The remaining notes are on the crystal's structure and ground state.", "The crystal's relaxation began in space group R-3m with 18 atoms in the primitive cell, and didn't keep that symmetry."]}, "run_times": {"this_property": ["r²SCAN+U single point with electric field gradients (18 atoms, 128 k-points, spin-polarised): 43 s on 16 vCPUs (Intel Xeon)."]}}